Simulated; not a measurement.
{"material": "amorphous C₈₇H₁₃ at 2.277 g/cm³", "family": "covalent amorphous films", "design": {"base": "C", "second": "H", "second_percent": 13, "third": null, "third_percent": 0, "fourth": null, "fourth_percent": 0, "packing": 71}, "nominal_atomic_percent": {"C": 87.0, "H": 13.0}, "method": "Learned potentials (NEPs) cooled 6 melts of about 108 atoms (starting temperature 4000 K) at 140 to 560 K/ps, at the design's density. Of several coolings of each, the amorphous one of lowest energy was annealed by the learned potential PET-MAD. The amorphous ones were 4 from NEP89. r²SCAN+rVV10 then relaxed each glass's atoms at 0 K. Springs hindered gas molecules from forming while it was hot, and where there is Si they also hinder any O from bonding to C or H. The density is an input. So fast a quench leaves far more dangling bonds than a real film has, and the composition may really crystallise or unmix. VASP then calculated the cells in r²SCAN+rVV10 at one k-point, without spin. A cell counts as relaxed if no force is over 0.15 eV/Å. A learned potential proposes how the ions follow a strain or a field, and directions in which it slides are pinned. That can leave one cell's modulus a fifth too high. The moduli are Voigt's averages, an upper bound. Neighbours are counted within 0.4 Å of the sum of their covalent radii but not across four-membered rings, and their means are over the atoms other than hydrogen. The mean bond length averages each kind of bond's median, and leaves out bonds to hydrogen. The formation energy is from the elements' crystals and molecules, whose runs had their own cutoff and k-meshes, with no correction. The electrons' responses are plain r²SCAN's. The spectrum is of independent electrons on a finer mesh, with the empty bands raised by HSE06's shift. The index is at 633 nm, from ε∞ in a finite field, with that spectrum's dispersion. A defect's absorption can pull a cell's index below √ε∞.", "check_against_measurements": {"summary": "Against measurements on deposited films, at their measured densities, this method's mean error, and its root-mean-square error in a change, were: Young's modulus 15% high and 31% (9 cases, and 4 with no value); index 31% high and 76% (10 cases, and 7 with no value); dielectric constant κ 4% low and 23% (13 cases, and 1 with no value). Over amorphous materials of all sorts, they were 1% high and 2% for 50 bond lengths, and 1% high and 13% for 53 coordination numbers. The index did no better than predicting no change. No formation energy or thermal conductivity was compared.", "properties": {"Young's modulus": {"bar": "missed, with an error in a change of 31%, against a bar of 22% and 143% for predicting no change", "least_change_taken_as_resolved": "37%"}, "dielectric constant κ": {"bar": "missed, with an error in a change of 23%, against a bar of 15% and 40% for predicting no change", "least_change_taken_as_resolved": "27%"}, "mean bond length": {"bar": "missed, with an error in a change of 2.7% among films, against a bar of 2% and 22% for predicting no change", "least_change_taken_as_resolved": "4%"}, "mean coordination number": {"bar": "missed, with an error in a change of 13% (15% among films), against a bar of 10% and 69% for predicting no change", "least_change_taken_as_resolved": "17%"}}, "failed": {"refractive index": "an error in a change of 76%, against a bar of 3.5% and 18% for predicting no change"}}, "density_g_per_cm3": {"mean": 2.277, "standard_error": 0.0, "cells": 4}, "youngs_modulus_gpa": {"mean": 286.913, "standard_error": 8.324, "cells": 4}, "mean_coordination": {"mean": 3.273, "standard_error": 0.044, "cells": 4}, "mean_bond_length_angstrom": {"mean": 1.463, "standard_error": 0.013, "cells": 4}, "formation_energy_ev_per_atom": {"mean": 0.446, "standard_error": 0.012, "cells": 4}, "pressure_gpa": {"mean": 2.247, "standard_error": 2.323, "cells": 4}, "reuss_lower_bound_on_youngs_modulus_gpa": 229.775, "neighbours": {"C": {"C": {"number": 3.125, "median_distance_angstrom": 1.463}, "H": {"number": 0.149, "median_distance_angstrom": 1.087}}, "H": {"C": {"number": 1.0, "median_distance_angstrom": 1.087}}}, "notes_on_the_results": {"remarks": ["2 of the 6 melts ended with crystallites or stacked layers, and are left out.", "Cell 1 gave no response to a field. The electrons didn't reach self-consistency.", "Cell 3 gave no response to a field. Its ε∞ was very uneven or far too large, as a level in the gap can make it, and is left out.", "Cell 4 gave no response to a field. Its gap in r²SCAN is under 0.25 eV, which is too narrow for a finite field.", "HSE06's highest filled and lowest empty levels at Γ, which may be a defect's, lie 0.76, 0.80, 0.44 eV apart in the cells. It puts the six levels on each side of the gap 0.55 eV further apart, on average, than r²SCAN does."]}, "run_times": ["melt and quenches on learned NEPs in LAMMPS, and an anneal on PET-MAD-S 1.6, 6 runs (108 to 109 atoms): 3,238 to 3,768 s each on 4 vCPUs (Intel Xeon).", "r²SCAN+rVV10 relaxation in VASP, 4 runs (108 to 109 atoms): 236 to 655 s each on 16 vCPUs (AMD EPYC).", "r²SCAN response to a field in VASP, with no result, 2 runs: 36 to 3,564 s each on 16 vCPUs (AMD EPYC, Intel Xeon).", "r²SCAN+rVV10 elastic constants in VASP, 4 runs (108 to 109 atoms): 417 to 1,060 s each on 16 vCPUs (AMD EPYC, Intel Xeon).", "HSE06 levels in VASP, 3 runs (108 to 109 atoms): 70 to 94 s each on 16 vCPUs (AMD EPYC).", "r²SCAN optical spectrum in VASP, 3 runs (108 to 109 atoms): 307 to 615 s each on 16 vCPUs (AMD EPYC).", "r²SCAN response to a field in VASP (108 atoms): 776 s on 16 vCPUs (Intel Xeon).", "r²SCAN+rVV10 force constants in VASP (108 atoms): 658 s on 16 vCPUs (AMD EPYC)."]}